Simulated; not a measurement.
{"formula": "Mg0.244Zn0.756Se", "space_group": "F-43m", "property": "random alloy", "of": {"alloy": "Mg1-xZnxSe", "x": 0.756}, "method": {"name": "r²SCAN+rVV10 on a special quasirandom cell of 90 atoms, at 0 K and without the entropy of mixing; the gap is HSE06's without spin–orbit coupling, self-consistent on one k-point, plus what a dense mesh adds in the end members, and with degenerate band edges averaged", "program": "The DFT code, and icet 4.0 for the arrangement", "known_error": "In our tests on 14 alloys of tetrahedral semiconductors, the gap (with spin–orbit coupling, where that was calculated) was on average 0.2 eV narrower than the measured one (mostly at low temperature); outside the nitrides the bowing was on average 0.1 eV off, and usually too small; and six alloys' interaction parameters lay on average 0.03 eV from those fitted to phase diagrams, usually above."}, "notes": ["The gap with spin–orbit coupling is HSE06's, less the 0.12 eV that the coupling takes from the end members' gaps in r²SCAN+rVV10, in proportion.", "The distances are means over each shared site's 4 nearest atoms.", "The formation energy is relative to hcp Zn, hcp Mg and trigonal Se."], "structure": {"cell": {"a": 5.71}, "sites": [[{"Mg": 0.244, "Zn": 0.756}, "4a", 0, 0, 0], ["Se", "4c", 0.25, 0.25, 0.25]], "relaxed_in": "r²SCAN+rVV10", "starting_structure": "one between the relaxed MgSe and ZnSe, both begun in the structure of MgSe, which is a calculated one from the Open Quantum Materials Database"}, "values": {"band_gap_eV": 2.71, "band_gap_with_spin_orbit_eV": 2.59, "gap_type": "direct", "valence_top_at": "Γ", "conduction_bottom_at": "Γ", "bowing_at_this_x_eV": 0.31, "end_members_gaps_in_this_structure_eV": {"MgSe": 3.67, "ZnSe": 2.48}, "mixing_energy_meV_per_atom": 10.4, "interaction_parameter_eV_per_shared_site": 0.113, "formation_energy_eV_per_atom": -0.97, "density_g_per_cm3": 4.79, "volume_Å3_per_atom": 23.28, "volume_above_vegards_law_percent": 0.0, "mean_nearest_neighbour_distances_Å": {"Mg–Se": 2.54, "Zn–Se": 2.45}}, "ground_state": {"method": "r²SCAN+rVV10", "program": "dft", "energy_above_hull_meV_per_atom": 16}, "notes_on_the_results": {"notes": ["Among measured and predicted phases the hull is of ZnSe (F-43m) and MgSe (Fm-3m), and lies 6 meV per atom below the end members in this structure, from which the mixing energy is taken.", "The structure is the supercell's average, in MgSe's symmetry, and the atoms lie up to 0.14 Å from its sites. A learned potential took the relaxation's first steps, and DFT finished it."]}, "run_times": {"this_property": ["r²SCAN+rVV10 single point, 2 runs (2 atoms): 4 s (6×6×6 k-mesh, spin-polarised) and 6 s (9×9×9 k-mesh) on 4 vCPUs (Intel Xeon).", "r²SCAN+rVV10 relaxation (2 atoms, 6×6×6 k-mesh, 4 steps): 7 s on 4 vCPUs (Intel Xeon).", "r²SCAN+rVV10 single point with band energies, 2 runs (2 atoms, 6×6×6 k-mesh): 3 s (bands at 2 k-points) and 4 s (bands at 45 k-points) on 4 vCPUs (AMD EPYC).", "The learned potential PET-MAD, first guess at the structure, which DFT may not use (2 atoms): 11 s on 4 vCPUs (AMD EPYC).", "r²SCAN+rVV10 single point, 4 runs (2 atoms): from 5 s (6×6×6 k-mesh, spin-polarised) to 10 s (360 k-points) on 4 vCPUs (AMD EPYC), summing to 28 s.", "r²SCAN+rVV10 relaxation (2 atoms, 6×6×6 k-mesh, 4 steps): 7 s on 4 vCPUs (AMD EPYC).", "r²SCAN+rVV10 relaxation (90 atoms, 2×2×2 k-mesh, 3 steps): 1.8 min on 16 vCPUs (AMD EPYC).", "r²SCAN+rVV10 single point with band energies, 4 runs (2 atoms): from 5 s (6×6×6 k-mesh, bands at 68 k-points) to 6 s (45 k-points, bands at 3 k-points) on 4 vCPUs (AMD EPYC), summing to 22 s.", "r²SCAN+rVV10 single point with band energies (90 atoms, 1 k-point, bands at 1 k-point): 26 s on 16 vCPUs (AMD EPYC).", "The learned potential PET-MAD, relaxations of the shaken end members, with the choice of their supercell (90 atoms): 66 s on 4 vCPUs (AMD EPYC).", "HSE06 single point with band energies, 4 runs (2 atoms, bands at 3 k-points): from 7 s (5×5×5 k-mesh) to 9 s (45 k-points) on 16 vCPUs (AMD EPYC), summing to 31 s.", "icet and the learned potential PET-MAD, search for a special quasirandom structure, and its relaxation to start DFT from (90 atoms): 52 s on 4 vCPUs (AMD EPYC).", "r²SCAN+rVV10+SOC single point with band energies, 2 runs (2 atoms, 45 k-points, bands at 3 k-points): 8 to 9 s each on 4 vCPUs (AMD EPYC).", "HSE06 single point with unfolded bands (90 atoms, 1 k-point, bands at 1 k-point): 11 min on 32 vCPUs (AMD EPYC).", "Together these used 6.8 vCPU-hours.", "Its runs, timed or not, include those on its pure end members."]}}